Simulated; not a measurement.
{"formula": "Ba2CaWO6", "space_group": "Fm-3m", "property": "Seebeck coefficient against doping and temperature", "of": {"carriers": "electrons"}, "method": {"name": "Boltzmann equation at a constant relaxation time, on HSE06's bands with spin–orbit coupling, as our own script fitted them to its levels and r²SCAN's", "program": "The DFT code and BoltzTraP2 26.3.1", "known_error": "In our only tests with gaps over 1 eV in r²SCAN, on three oxides and TiCoSb, whose gaps reach 2.2 eV, it fell short of all 14 measured coefficients, typically by a third."}, "notes": ["BoltzTraP2 interpolated the bands from 66 k-points that symmetry leaves distinct, and misses further points near the edges by about 1 meV.", "Each mass is that of one parabolic band with as many electrons and the same conductivity or Seebeck coefficient.", "While one sign of carrier conducts, the coefficient depends on how the relaxation time changes with energy, and not on its length. The second set of values has scattering in proportion to the density of states, which in doped crystals missed measurements by more, nearly always falling short, and sometimes had the wrong sign.", "Doping only moves the Fermi level in the static crystal's bands, which is crude at 10²¹ per cm³. Phonon drag and polarons are left out, and whether the crystal can be so doped or so heated isn't calculated.", "The remaining notes are on the crystal's structure and ground state.", "In a wide-gap oxide of Ti, V, Nb, Ta, Mo or W, the gap in r²SCAN is typically 0 to 15% below the measured edge of absorption, by our tests."], "caution": "Some of these results are doubtful; see the notes after them.", "structure": {"cell": {"a": 8.405}, "sites": [["Ba", "8c", 0.25, 0.25, 0.25], ["Ca", "4a", 0, 0, 0], ["W", "4b", 0.5, 0.5, 0.5], ["O", "24e", 0.2711, 0, 0]], "relaxed_in": "r²SCAN", "starting_structure": "a calculated one from the Materials Project"}, "values": {"net_doping_per_cm3": [1e+18, 1e+19, 1e+20, 1e+21], "seebeck_coefficient_microvolt_per_K": {"300 K": [-597, -400, -209, -70], "600 K": [-692, -494, -298, -127], "900 K": [-744, -546, -349, -163]}, "seebeck_coefficient_with_scattering_by_density_of_states_microvolt_per_K": {"300 K": [-544, -347, -162, -33], "600 K": [-632, -434, -240, -74], "900 K": [-684, -486, -290, -110]}, "conductivity_over_relaxation_time_1e18_per_ohm_m_s": {"300 K": [0.033, 0.33, 3.2, 29], "600 K": [0.03, 0.3, 3.0, 27], "900 K": [0.027, 0.27, 2.7, 25]}, "fermi_level_above_the_conduction_band_bottom_eV": {"300 K": [-0.12, -0.05, 0.02, 0.15], "600 K": [-0.29, -0.17, -0.04, 0.13], "900 K": [-0.48, -0.3, -0.12, 0.1]}, "conductivity_mass_in_electron_masses": {"300 K": [0.87, 0.87, 0.88, 0.96], "600 K": [0.93, 0.93, 0.94, 1.0], "900 K": [1.0, 1.0, 1.0, 1.1]}, "seebeck_mass_in_electron_masses": {"300 K": [2.2, 2.2, 2.2, 2.4], "600 K": [2.3, 2.3, 2.3, 2.4], "900 K": [2.3, 2.3, 2.3, 2.3]}, "highest_power_factor_over_relaxation_time_1e10_W_per_m_K2_s": {"300 K": 16, "600 K": 45, "900 K": 66}, "doping_at_that_power_factor_per_cm3": {"300 K": 3e+20, "600 K": 8e+20, "900 K": 1e+21}, "seebeck_coefficient_at_that_power_factor_microvolt_per_K": {"300 K": -130, "600 K": -139, "900 K": -163}, "gap_of_these_bands_eV": 4.25}, "ground_state": {"method": "r²SCAN", "program": "dft", "energy_above_hull_meV_per_atom": 0, "magnetic_order": "none"}, "notes_on_the_results": {"notes": ["The bands are r²SCAN's, corrected by a fit to HSE06's own levels at 52 k-points. Near the edges the fit misses a point that is left out of it by about 1 meV, on average.", "The bands have a gap of 4.25 eV, against a gap of 3.25 eV in r²SCAN with spin–orbit coupling.", "Within 0.3 eV of their bottom, the conduction bands have minima at X (3 valleys) and at Γ (one valley, 0.24 eV higher). Valleys with a barrier of under 15 meV between them count as one.", "The highest power factor is sought among the dopings of 10¹⁷ to 10²¹ per cm³ that give the coefficient the carriers' own sign, and leave the Fermi level within 0.5 eV of the gap. At 900 K it is still rising at one of those limits."]}, "run_times": {"this_property": ["r²SCAN+SOC single point with band energies, 2 runs (10 atoms, 4×4×4 k-mesh): 7 s (bands at 20 k-points) and 17 s (bands at 67 k-points) on 16 vCPUs (Intel Xeon).", "r²SCAN+SOC single point with band energies, 3 runs (10 atoms, 4×4×4 k-mesh): from 13 s (bands at 3 k-points) to 23 s (bands at 4 k-points) on 4 vCPUs (Intel Xeon), summing to 57 s.", "Gaussian-process model of a hybrid's correction to the bands, 3 runs: 1 s each on 4 vCPUs (AMD EPYC), summing to 3 s.", "HSE06+SOC single point with band energies, 2 runs (10 atoms, 3×3×3 k-mesh, light settings): 49 s (bands at 20 k-points) and 1.9 min (bands at 28 k-points) on 16 vCPUs (Intel Xeon).", "BoltzTraP2, band interpolation and Boltzmann transport (10 atoms, 12 bands, 66 irreducible k-points): 7 s on 4 vCPUs (AMD EPYC).", "BoltzTraP2, band interpolation and search for valleys (10 atoms, 12 bands, 66 irreducible k-points): 3 s on 4 vCPUs (AMD EPYC).", "Together these used 55 vCPU-minutes."]}}